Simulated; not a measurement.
{"formula": "C12H9F3N2Si", "space_group": "P-1", "property": "electric field gradients and quadrupole couplings", "method": {"name": "r²SCAN+rVV10", "program": "dft", "known_error": "In our tests on 74 crystals, 83 quadrupole couplings of various elements lay typically 10% from the measured ones, and within 25% four times in five, though small ones can be far off."}, "notes": ["The gradients are for atoms at rest. Vzz is the tensor's principal value of largest size. A coupling is the size of eQVzz/h, for the isotope's tabulated quadrupole moment Q (Stone, IAEA, INDC(NDS)-0833, 2021). A site's number counts its element's sites in the structure's order.", "Our tests had no ²H, and no ¹⁴N in a molecule. Where water or a CH₃, NH₃ or NH₄ group turns, a measured coupling is an average, and can be far smaller."], "caution": "The crystal's structure or ground state is in some doubt; see the notes after the results.", "values": {"sites": {"N1": {"Vzz_1e21_V_per_m2": -7.16, "asymmetry": 0.15, "Vzz_axis": "at 63° to its shortest bond (to N)", "isotope": "14N", "quadrupole_coupling_size_MHz": 3.54, "highest_NQR_line_MHz": 2.79}, "N2": {"Vzz_1e21_V_per_m2": -11.2, "asymmetry": 0.35, "Vzz_axis": "at 62° to its shortest bond (to N)", "isotope": "14N", "quadrupole_coupling_size_MHz": 5.55, "highest_NQR_line_MHz": 4.65}, "H1": {"Vzz_1e21_V_per_m2": 2.91, "asymmetry": 0.05, "isotope": "2H", "quadrupole_coupling_size_MHz": 0.201, "highest_NQR_line_MHz": 0.153}, "H2": {"Vzz_1e21_V_per_m2": 2.87, "asymmetry": 0.06, "isotope": "2H", "quadrupole_coupling_size_MHz": 0.198, "highest_NQR_line_MHz": 0.151}, "H3": {"Vzz_1e21_V_per_m2": 2.79, "asymmetry": 0.07, "isotope": "2H", "quadrupole_coupling_size_MHz": 0.193, "highest_NQR_line_MHz": 0.148}, "H4": {"Vzz_1e21_V_per_m2": 2.9, "asymmetry": 0.05, "isotope": "2H", "quadrupole_coupling_size_MHz": 0.2, "highest_NQR_line_MHz": 0.153}, "H5": {"Vzz_1e21_V_per_m2": 2.87, "asymmetry": 0.07, "isotope": "2H", "quadrupole_coupling_size_MHz": 0.198, "highest_NQR_line_MHz": 0.152}, "H6": {"Vzz_1e21_V_per_m2": 2.86, "asymmetry": 0.05, "isotope": "2H", "quadrupole_coupling_size_MHz": 0.198, "highest_NQR_line_MHz": 0.151}, "H7": {"Vzz_1e21_V_per_m2": 2.85, "asymmetry": 0.06, "isotope": "2H", "quadrupole_coupling_size_MHz": 0.197, "highest_NQR_line_MHz": 0.15}, "H8": {"Vzz_1e21_V_per_m2": 2.85, "asymmetry": 0.04, "isotope": "2H", "quadrupole_coupling_size_MHz": 0.197, "highest_NQR_line_MHz": 0.15}, "H9": {"Vzz_1e21_V_per_m2": 2.9, "asymmetry": 0.06, "isotope": "2H", "quadrupole_coupling_size_MHz": 0.2, "highest_NQR_line_MHz": 0.153}, "Si": {"Vzz_1e21_V_per_m2": -4.99, "asymmetry": 0.25}, "C1": {"Vzz_1e21_V_per_m2": -2.73, "asymmetry": 0.11}, "C2": {"Vzz_1e21_V_per_m2": 2.99, "asymmetry": 0.26}, "C3": {"Vzz_1e21_V_per_m2": 3.34, "asymmetry": 0.19}, "C4": {"Vzz_1e21_V_per_m2": 3.13, "asymmetry": 0.03}, "C5": {"Vzz_1e21_V_per_m2": 3.02, "asymmetry": 0.08}, "C6": {"Vzz_1e21_V_per_m2": 3.54, "asymmetry": 0.04}, "C7": {"Vzz_1e21_V_per_m2": -2.67, "asymmetry": 0.54}, "C8": {"Vzz_1e21_V_per_m2": 3.05, "asymmetry": 0.31}, "C9": {"Vzz_1e21_V_per_m2": 3.39, "asymmetry": 0.13}, "C10": {"Vzz_1e21_V_per_m2": 3.57, "asymmetry": 0.06}, "C11": {"Vzz_1e21_V_per_m2": 3.35, "asymmetry": 0.03}, "C12": {"Vzz_1e21_V_per_m2": 3.3, "asymmetry": 0.1}, "F1": {"Vzz_1e21_V_per_m2": 11.2, "asymmetry": 0.39}, "F2": {"Vzz_1e21_V_per_m2": 11.2, "asymmetry": 0.4}, "F3": {"Vzz_1e21_V_per_m2": 10.3, "asymmetry": 0.08}}}, "structure": {"cell": {"a": 7.782, "b": 8.293, "c": 9, "alpha": 78.97, "beta": 70.71, "gamma": 84.13}, "sites": [["N", "2i", 0.1133, 0.3303, 0.1336], ["N", "2i", 0.1666, 0.4727, 0.1198], ["H", "2i", 0.08, 0.4269, 0.4066], ["H", "2i", 0.0916, 0.9244, 0.8025], ["H", "2i", 0.1168, 0.697, 0.3242], ["H", "2i", 0.2943, 0.0418, 0.5382], ["H", "2i", 0.3073, 0.9282, 0.2975], ["H", "2i", 0.3118, 0.7612, 0.0248], ["H", "2i", 0.3736, 0.3275, 0.4458], ["H", "2i", 0.5083, 0.3932, 0.6184], ["H", "2i", 0.4698, 0.1435, 0.2433], ["Si", "2i", 0.2374, 0.2148, 0.9225], ["C", "2i", -0.0021, 0.7383, 0.7137], ["C", "2i", 0.0048, 0.674, 0.5785], ["C", "2i", 0.0988, 0.8737, 0.6984], ["C", "2i", 0.1145, 0.7436, 0.4297], ["C", "2i", 0.2126, 0.9396, 0.5485], ["C", "2i", 0.2206, 0.8755, 0.4146], ["C", "2i", 0.2878, 0.5261, 0.9676], ["C", "2i", 0.3394, 0.4192, 0.8557], ["C", "2i", 0.3559, 0.6823, 0.935], ["C", "2i", 0.4626, 0.4737, 0.7068], ["C", "2i", 0.4781, 0.7344, 0.7847], ["C", "2i", 0.469, 0.369, 0.3287], ["F", "2i", 0.0344, 0.1901, 0.9278], ["F", "2i", 0.3048, 0.0752, 0.0429], ["F", "2i", 0.3403, 0.1365, 0.7614]], "relaxed_in": "r²SCAN+rVV10", "starting_structure": "a measured one from the Crystallography Open Database"}, "ground_state": {"method": "r²SCAN+rVV10", "program": "dft", "energy_above_hull_meV_per_atom": 273, "magnetic_order": "none"}, "notes_on_the_results": {"notes": ["By Löwdin's projections, N1's p orbital along the axis of Vzz holds 1.45 electrons, and the two across it 1.13 each on average; N2's p orbital along the axis of Vzz holds 1.56 electrons, and the two across it 1.04 each on average. These counts move charge from anions to cations, so they compare only between sites with like neighbours, and to about 0.03 electron. In our tests such counts followed large changes of a gradient, but not always those of about 10%.", "The remaining notes are on the crystal's structure and ground state.", "Its volume ends 10% smaller than in the measured structure from which it began. The calculation leaves out thermal and zero-point expansion.", "In our tests on crystals of molecules, so narrow a gap in r²SCAN+rVV10 was typically 25 to 40% narrower than HSE06's, which may itself be too narrow."]}, "run_times": {"this_property": ["r²SCAN+rVV10 single point with electric field gradients (54 atoms, 80 k-points): 31 s on 16 vCPUs (Intel Xeon).", "r²SCAN+rVV10 single point (54 atoms, 80 k-points): 48 s on 16 vCPUs (Intel Xeon).", "Together these used 21 vCPU-minutes."]}}